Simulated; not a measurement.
{"formula": "RbScO2", "space_group": "R-3m", "property": "surface energy and band edges", "of": {"face": "(0 0 0 1)", "termination": "half a plane of Rb, with O at 2.13 Å beneath it as cut"}, "method": {"name": "r²SCAN on a slab, with HSE06 for the band edges that are marked so", "program": "dft", "known_error": "In our tests on ten faces, ionisation energies were on average 0.4 eV off in HSE06 and 0.8 in r²SCAN, and up to 1.1 and 1.7 too low (MgO), and seven faces' affinities 0.3 and 0.4 eV off on average, and up to 0.9 and 1.2; the surface energy is untested."}, "notes": ["The cut leaves half of one plane on each side, and a face that ends in a whole plane can have very different values.", "The cut breaks 32.8 Rb–O (2.84 Å) bonds per nm², for the two new faces together.", "The slab is bare and stoichiometric. A learned potential (PET-OMat) chose its cut and starting positions, from which r²SCAN relaxed it, with its middle held. A reconstruction may have been missed.", "The remaining notes are on the crystal's structure and ground state.", "The gap in r²SCAN is typically 20 to 30% too narrow, by our tests."], "caution": "Some of these results are doubtful; see the notes after them.", "structure": {"cell": {"a": 3.25, "c": 19.21}, "sites": [["Rb", "3a", 0, 0, 0], ["Sc", "3b", 0, 0, 0.5], ["O", "6c", 0, 0, 0.2226]], "relaxed_in": "r²SCAN", "starting_structure": "a calculated one from the Materials Project", "slab": {"atoms": 24, "thickness_A": 19.2, "surface_cell": {"a": 3.25, "b": 5.63, "gamma": 90.0}}}, "values": {"surface_energy_J_per_m2": 0.63, "ionisation_energy_eV": 1.24, "electron_affinity_eV": -2.6, "ionisation_energy_hse06_eV": 1.79, "electron_affinity_hse06_eV": -3.13, "tensile_surface_stress_averaged_over_directions_N_per_m": 1.0, "outer_atoms_move_out_from_slab_middle_A": {"Rb": -0.29}}, "ground_state": {"method": "r²SCAN", "program": "dft", "energy_above_hull_meV_per_atom": 0, "magnetic_order": "none"}, "notes_on_the_results": {"notes": ["The ionisation energy lies outside the usual range, so it may be wrong.", "The slab's lowest empty level lies 3.0 eV below the crystal's conduction band. It isn't counted as a state of the face, since it is bound by under 0.7 eV, if at all, and so probably spreads into the vacuum."]}, "run_times": {"this_property": ["The learned potential PET-OMat, first guess at the structure, which DFT may not use (4 atoms): 9 s on 4 vCPUs (AMD EPYC).", "The learned potential PET-OMat, screening and relaxations of candidate slabs, 3 runs (at most 128 atoms): from 24 s (1 face) to 3.3 min (13 faces) on 16 vCPUs (AMD EPYC), summing to 5.1 min.", "r²SCAN relaxation in a fixed cell, 6 runs (cell with vacuum): from 7 s (16 atoms, 15 k-points, 5 steps) to 30 s (64 atoms, 9 k-points, 4 steps) on 16 vCPUs (AMD EPYC), summing to 97 s.", "r²SCAN single point, 4 runs (cell with vacuum): from 11 s (16 atoms, 15 k-points) to 20 s (24 atoms, 21 k-points) on 4 vCPUs (AMD EPYC), summing to 63 s.", "r²SCAN single point, 5 runs (cell with vacuum): from 11 s (48 atoms, 4 k-points) to 24 s (64 atoms, 12 k-points) on 16 vCPUs (AMD EPYC), summing to 80 s.", "r²SCAN single point, 3 runs: from 6 s (4 atoms, 210 k-points) to 22 s (8 atoms, 270 k-points) on 4 vCPUs, summing to 40 s.", "r²SCAN single point with band energies, 3 runs (cell with vacuum): from 19 s (24 atoms, 45 k-points, bands at 37 k-points) to 47 s (64 atoms, 12 k-points, bands at 20 k-points) on 16 vCPUs (AMD EPYC), summing to 92 s.", "r²SCAN single point with band energies, 2 runs (4 atoms, bands at 1 k-point): 5 s (100 k-points) and 5 s (196 k-points) on 4 vCPUs (AMD EPYC).", "HSE06 single point with band energies (4 atoms, 100 k-points, bands at 3 k-points): 6 s on 16 vCPUs (AMD EPYC).", "HSE06 single point, 3 runs (cell with vacuum): from 22 s (16 atoms, 15 k-points) to 43 s (48 atoms, 4 k-points) on 16 vCPUs (AMD EPYC), summing to 91 s.", "Together these used 3.1 vCPU-hours.", "These runs were for 3 cuts of its faces together."]}}